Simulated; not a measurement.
{"material": "P4/mmm MnPt(110) on Pm-3m HoRh(111)", "family": "joints between two conductors", "design": {"substrate": "HoRh", "film": "MnPt", "fit": 1}, "method": "One abrupt interface between two stoichiometric slabs in vacuum, at 0 K, with the film strained to the substrate. Indices are on the axes of each space group's standard setting. Each crystal was relaxed beforehand in r²SCAN+rVV10 in VASP. The learned potential PET-MAD ranked its faces and endings, and with D3 chose the arrangement, and but for magnetic metals and some other magnets set the film's thinning and inner displacements and each slab's far face, which DFT holds as they are. r²SCAN+rVV10 in our DFT code (PAW, 480 eV, dipole correction) relaxed up to 6 Å on each side of the interface, and the same atoms of each slab alone, for up to three pairs of endings. The values are those of the pair with the highest work of separation less the cost of its two cuts, which is the potential's less what the bare slabs gain in DFT.", "check_against_measurements": {"summary": "The works were compared with published values for 30 pairs. The 6 pairs of solid elements, whose values rest on estimated surface energies, were 0.27 J/m² off (root mean square), but the 24 of a metal on a carbide, nitride or boride, mostly measured as liquid drops and then raised by 28% (the median by which the solid metals' calculated surface energies exceed their liquids' measured surface tensions), were 1.3 J/m² too high on average, and their differences hardly beat predicting none (1.15 against 1.26 J/m²). The work functions of 41 faces, nearly all of elements, were 0.31 eV off, and 0.11 eV too low on average. Works between other compounds, and the distance, are unchecked. About a fifth of the library was added after this comparison: most of its magnets, ordered alloys and semimetals, every crystal of over 24 atoms, and those with Pr, Nd or a noble gas.", "properties": {"work of separation": {"bar": "missed, with an error in a change of 1.18 J/m², against a bar of 0.45 and 1.44 for predicting no change", "least_change_taken_as_resolved": "1.45 J/m²"}, "contact potential": {"bar": "missed, with an error in a change of 0.41 eV, against a bar of 0.30 and 0.82 for predicting no change", "least_change_taken_as_resolved": "0.45 eV"}}}, "known_limit": "Where our DFT code holds a lanthanide's 4f shell in the core, it uses pslibrary's PAW files with an added f projector. That projector was set by agreement with VASP, so a repeat in VASP isn't wholly independent.", "warnings": ["r²SCAN often makes a magnetic metal's moments too large, as it may MnPt's.", "The 4f electrons of Ho are held in the core, as for a trivalent atom, by pslibrary's PAW files with an added f projector that was set by agreement with VASP.", "Nothing tests how far the two crystals would react in time, or whether this interface could be grown. Other faces, endings or oxygen contents can give very different values."], "substrate": {"formula": "HoRh", "space_group": "Pm-3m", "lattice_lengths_A": [3.374, 3.374, 3.374], "face": "(111)", "cells_in_the_ending": 1, "outer_planes_before_relaxing": "Rh, Ho at 1.0 Å, Rh at 1.9 Å, Ho at 2.9 Å", "on_the_relaxed_bare_face": "each element's outermost atom lies at a depth of 0.0 Å for Rh and 0.5 Å for Ho", "bare_work_function_eV": 3.76}, "film": {"formula": "MnPt", "space_group": "P4/mmm", "lattice_lengths_A": [2.826, 2.826, 3.649], "face": "(110)", "cells_in_the_ending": 1, "outer_planes_before_relaxing": "MnPt, MnPt at 2.0 Å", "on_the_relaxed_bare_face": "each element's outermost atom lies at a depth of 0.0 Å for Mn and 0.2 Å for Pt", "note": "The lattice lengths are the unstrained crystal's, and the bare levels the strained film's.", "bare_work_function_eV": 4.5}, "fit": "4 cells of MnPt(110) on 3 of HoRh(111), with [1-12] along [1-21], in 59.2 Å² and 84 atoms; the film is strained by +3.4% and −1.9% in the plane and −0.8% along its normal", "values": {"work_of_separation_J_per_m2": 3.36, "shortest_distance_across_A": 2.45, "contact_potential_eV": 0.73}, "standard_errors": {}, "definitions": {"work_of_separation_J_per_m2": "The energy to part the interface into two relaxed slabs, with the film still strained.", "shortest_distance_across_A": "The shortest distance between an atom of the substrate and one of the film.", "contact_potential_eV": "The film's work function less the substrate's, on the bare faces that join."}, "search": ["the learned potential PET-MAD, with D3's dispersion, relaxed 32 placings of 2 pairs of endings, and has a work of separation of 4.03 J/m² for this one", "HoRh ends, before relaxing and in one cell of its face, in Rh, Ho at 1.0 Å, Rh at 1.9 Å, Ho at 2.9 Å", "MnPt ends, before relaxing and in one cell of its face, in MnPt, MnPt at 2.0 Å", "MnPt's (110) is (100) on the fcc-like axes that are often used for it", "the potential has no spin, and was given Y in place of Ho and V in place of Mn", "in the search, magnetic MnPt kept its bulk's structure throughout"], "other_endings": [], "bonding": "shortest distance across 2.45 Å (Mn–Rh, the film's atom first); contacts within 1.17 times their covalent radii and 0.7 Å of both atoms' shortest: Mn–Rh 8.5 per nm² at 2.45–2.65 Å, Pt–Rh 10.1 per nm² at 2.71–3.04 Å, Pt–Ho 6.8 per nm² at 2.76–3.03 Å, Mn–Ho 6.8 per nm² at 3.09–3.20 Å", "magnetism": ["bulk MnPt is antiferromagnetic, with 4.0 µB on Mn, which came lowest from 6 collinear starts in VASP's r²SCAN before it was relaxed, by 72 meV for each magnetic atom; longer and non-collinear orders weren't tried, and the real crystal's may differ", "in our DFT code's spheres, which differ from VASP's, its magnetic atoms nearest the interface have 3.9 to 4.1 µB on Mn, against 4.3 µB on Mn at the bare face; inside the slab they have 4.0 µB on Mn", "MnPt's cells are counted as magnetic ones, and its slab's moments needn't cancel", "with spins started as in the bulk, the joined cell has −0.1 µB, and its parts −0.1"], "moments_of_the_structures_atoms_bohr_magnetons": [-0.0, 0.0, -0.0, -0.0, -0.0, -0.0, 0.0, 0.01, 0.01, -0.03, -0.02, 0.12, -0.0, 0.0, -0.0, -0.0, -0.0, -0.0, -0.0, 0.01, 0.01, 0.03, -0.02, 0.12, -0.0, -0.01, -0.0, -0.0, -0.0, 0.01, -0.0, -0.03, 0.01, 0.03, -0.02, 0.17, -0.02, -4.23, 4.03, -0.04, 0.03, -4.03, 4.03, -0.02, 0.03, -4.0, 4.06, 0.04, -0.02, -4.23, 4.03, -0.04, 0.03, -4.03, 4.03, -0.02, 0.03, -4.01, 4.08, 0.03, -0.02, -4.23, 4.03, -0.04, 0.02, -4.04, 4.04, -0.04, 0.05, -4.0, 3.86, 0.04, -0.02, -4.23, 4.03, -0.04, 0.02, -4.03, 4.03, -0.04, 0.05, -4.0, 4.06, 0.04], "structure": {"cell_A": [[0.0, 8.265, 0.0], [-7.158, -4.133, 0.0], [0.0, 0.0, 35.84]], "symbols": "Ho Rh Ho Rh Ho Rh Ho Rh Ho Rh Ho Rh Ho Rh Ho Rh Ho Rh Ho Rh Ho Rh Ho Rh Ho Rh Ho Rh Ho Rh Ho Rh Ho Rh Ho Rh Pt Mn Mn Pt Pt Mn Mn Pt Pt Mn Mn Pt Pt Mn Mn Pt Pt Mn Mn Pt Pt Mn Mn Pt Pt Mn Mn Pt Pt Mn Mn Pt Pt Mn Mn Pt Pt Mn Mn Pt Pt Mn Mn Pt Pt Mn Mn Pt", "substrate_atoms": 36, "positions_from_the_learned_potential_A": [[-4.77, -0.0, 6.66], [-4.77, 2.75, 7.73], [-2.39, 1.37, 8.63], [-4.77, -0.0, 9.55], [-4.77, 2.75, 10.61], [-2.39, 1.38, 11.57], [-4.78, 0.0, 12.56], [-4.76, 2.81, 13.59], [-2.5, 1.31, 14.56], [-4.81, 0.04, 15.52], [-4.71, 3.24, 16.7], [-3.09, 1.12, 17.49], [-7.16, 4.13, 6.66], [-0.0, 2.75, 7.73], [-4.77, 5.51, 8.63], [-7.16, 4.13, 9.55], [-7.16, -1.38, 10.61], [-4.77, 5.51, 11.57], [-7.15, -4.13, 12.58], [-0.04, 2.71, 13.59], [-4.76, -2.61, 14.56], [-7.14, 4.09, 15.38], [-0.38, 2.42, 16.71], [-4.88, -1.96, 17.49], [-2.39, 4.13, 6.66], [-2.39, 6.88, 7.73], [-0.0, 5.51, 8.63], [-2.39, 4.13, 9.55], [-2.38, 6.89, 10.61], [-0.0, 5.51, 11.57], [-2.39, 4.13, 12.59], [-2.35, 6.87, 13.58], [-7.09, 1.33, 14.53], [-2.33, 4.14, 15.41], [-2.1, 6.75, 16.79], [-6.67, 1.09, 17.31], [-3.17, 1.16, 29.18], [-0.48, 1.67, 29.18], [-2.27, 2.71, 27.19], [-1.38, 0.12, 27.19], [-3.17, 1.16, 25.21], [-0.48, 1.67, 25.21], [-2.27, 2.71, 23.23], [-1.38, 0.12, 23.23], [-3.17, 1.16, 21.25], [-0.48, 1.67, 21.25], [-2.27, 2.71, 19.27], [-1.38, 0.12, 19.27], [-4.96, -1.94, 29.18], [-2.27, 6.84, 29.18], [-4.06, -0.39, 27.19], [-3.17, 5.29, 27.19], [-4.96, -1.94, 25.21], [-2.27, 6.84, 25.21], [-4.06, -0.39, 23.23], [-3.17, 5.29, 23.23], [-4.96, -1.94, 21.25], [-2.27, 6.84, 21.25], [-4.06, -0.39, 19.27], [-3.17, 5.29, 19.27], [-1.38, 4.26, 29.18], [-5.85, 0.64, 29.18], [-0.48, 5.81, 27.19], [-6.75, -0.91, 27.19], [-1.38, 4.26, 25.21], [-5.85, 0.64, 25.21], [-0.48, 5.81, 23.23], [-6.75, -0.91, 23.23], [-1.38, 4.26, 21.25], [-5.85, 0.64, 21.25], [-0.48, 5.81, 19.27], [-6.75, -0.91, 19.27], [-6.75, 3.22, 29.18], [-4.06, 3.74, 29.18], [-5.85, 4.77, 27.19], [-4.96, 2.19, 27.19], [-6.75, 3.22, 25.21], [-4.06, 3.74, 25.21], [-5.85, 4.77, 23.23], [-4.96, 2.19, 23.23], [-6.75, 3.22, 21.25], [-4.06, 3.74, 21.25], [-5.85, 4.77, 19.27], [-4.96, 2.19, 19.27]], "relaxed_positions_A": [[-4.77, -0.0, 6.66], [-4.77, 2.75, 7.73], [-2.39, 1.37, 8.63], [-4.77, -0.0, 9.55], [-4.77, 2.75, 10.61], [-2.39, 1.38, 11.57], [-4.78, 0.0, 12.52], [-4.76, 2.81, 13.51], [-2.47, 1.33, 14.46], [-4.78, 0.01, 15.32], [-4.73, 3.12, 16.61], [-2.92, 1.13, 17.14], [-7.16, 4.13, 6.66], [-0.0, 2.75, 7.73], [-4.77, 5.51, 8.63], [-7.16, 4.13, 9.55], [-7.16, -1.38, 10.61], [-4.77, 5.51, 11.57], [-7.16, -4.13, 12.55], [-0.04, 2.72, 13.51], [-4.77, -2.65, 14.46], [-7.14, 4.09, 15.33], [-0.29, 2.52, 16.61], [-4.81, -2.16, 17.14], [-2.39, 4.13, 6.66], [-2.39, 6.88, 7.73], [-0.0, 5.51, 8.63], [-2.39, 4.13, 9.55], [-2.38, 6.89, 10.61], [-0.0, 5.51, 11.57], [-2.39, 4.14, 12.55], [-2.36, 6.87, 13.52], [-7.09, 1.33, 14.46], [-2.34, 4.14, 15.35], [-2.1, 6.73, 16.7], [-6.67, 1.08, 17.07], [-3.14, 1.14, 29.04], [-0.46, 1.65, 29.04], [-2.25, 2.69, 27.06], [-1.35, 0.1, 27.06], [-3.14, 1.14, 25.08], [-0.46, 1.65, 25.08], [-2.26, 2.68, 23.08], [-1.35, 0.1, 23.08], [-3.14, 1.13, 21.1], [-0.46, 1.67, 21.07], [-2.27, 2.74, 19.06], [-1.32, 0.15, 19.09], [-4.93, -1.96, 29.04], [-2.25, 6.82, 29.04], [-4.04, -0.41, 27.06], [-3.14, 5.27, 27.06], [-4.93, -1.96, 25.08], [-2.25, 6.82, 25.08], [-4.04, -0.41, 23.08], [-3.14, 5.27, 23.08], [-4.93, -1.96, 21.1], [-2.27, 6.83, 21.03], [-4.05, -0.41, 18.98], [-3.17, 5.22, 19.09], [-1.35, 4.24, 29.04], [-5.83, 0.62, 29.04], [-0.46, 5.79, 27.06], [-6.72, -0.93, 27.06], [-1.35, 4.24, 25.08], [-5.83, 0.62, 25.08], [-0.46, 5.79, 23.08], [-6.73, -0.93, 23.1], [-1.37, 4.23, 21.11], [-5.83, 0.62, 21.14], [-0.52, 5.83, 19.21], [-6.69, -0.88, 19.16], [-6.72, 3.2, 29.04], [-4.04, 3.72, 29.04], [-5.83, 4.75, 27.06], [-4.93, 2.17, 27.06], [-6.72, 3.2, 25.08], [-4.04, 3.72, 25.08], [-5.82, 4.76, 23.08], [-4.93, 2.18, 23.1], [-6.72, 3.22, 21.11], [-4.05, 3.71, 21.07], [-5.88, 4.74, 19.06], [-4.96, 2.11, 19.16]], "largest_force_eV_per_A": 0.079}, "run_times": ["structure search with the learned potential PET-MAD and D3 (84 atoms): 121 s on 16 vCPUs (AMD EPYC).", "r²SCAN+rVV10 relaxation of a slab in our DFT code, 3 runs (36 to 84 atoms): 59 to 1,066 s each on 16 vCPUs (AMD EPYC, Intel Xeon).", "r²SCAN+rVV10 single point of a slab in our DFT code (84 atoms): 719 s on 60 vCPUs (Intel Xeon).", "r²SCAN+rVV10 single point of a slab in our DFT code, 2 runs (36 to 48 atoms): 91 to 199 s each on 16 vCPUs (AMD EPYC)."]}